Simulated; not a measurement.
{"formula": "C8H8EuNO9", "space_group": "P-1", "property": "relaxed structure and formation energy", "method": {"name": "r²SCAN+rVV10", "program": "dft", "known_error": "On molecular and organic crystals with hydrogen in our tests, none with a Hubbard U, it put 14 formation energies 0.1 eV per atom below their measured enthalpies, and made volumes 5% too small, on average. Its competing phases and elements may have used one too. Put on one zero, their energies agreed within 0.13 meV per atom in nine of ten, but about one magnetic run in fifty ended in another state."}, "notes": ["The hull is built from a list of measured and predicted phases of these elements, in the same method. Most of those were relaxed by a learned potential and then loosely by DFT, which in a few left the potential's cell as it was.", "The formation energy leaves out zero-point energy, which matters with so much hydrogen.", "An organic compound can lie far above the hull and still keep, since its bonds change only over high barriers.", "The groups are judged by their atoms' distances, and leave out bonds to metals.", "A label such as H1 counts that element's sites, in the structure's order.", "Our list of phases has no other structure of this formula, so none was compared.", "r²SCAN puts Eu's filled 4f levels too high, which narrows the gap of a compound of divalent Eu or closes it, and its volume can be 5% too small. It also binds trivalent Eu too weakly, by about 0.6 eV for each Eu atom beyond its usual error, in our test against measurement.", "Beside the open 4f shell of trivalent Ce, Eu or Yb, the gap in r²SCAN+rVV10 usually opens at the 4f levels, and was 4 to 8 times too narrow in our tests on five oxides.", "r²SCAN+rVV10 can choose the wrong magnetic order, or give one to a crystal that really has none."], "caution": "Some of these results are doubtful; see the notes after them.", "values": {"formation_energy_eV_per_atom": -0.912, "energy_above_hull_meV_per_atom": 198, "cohesive_energy_eV_per_atom": 5.1, "band_gap_eV": 0.43, "gap_is_direct": true, "least_direct_gap_eV": 0.43, "density_g_per_cm3": 2.61, "volume_Å3_per_atom": 9.76, "magnetic_order": "ferromagnetic", "kind_of_order_is_decided_in_this_method": false, "net_moment_μB_per_formula_unit": 6.0, "covalent_groups_of_non_metals_per_formula_unit": {"C6H4NO3": 1, "H2O": 2, "C2O4": 1}, "dimensions_of_bonding": 3, "is_polar": false, "nearest_neighbours_Å": {"H–O": 0.97, "H–C": 1.08, "C–O": 1.25, "N–O": 1.32, "C–C": 1.38, "Eu–O": 2.36}, "neighbours": {"N": "1 O at 1.32 Å and 2 C at 1.35 and 1.36 Å", "H1, H2, H5 and H6": "1 C at 1.08 Å", "H3": "1 O at 0.99 Å, facing 1 O at 1.65 Å (O–H···O 169°)", "H4 and H8": "1 O at 0.97 Å, facing 1 O at 2.30 to 2.38 Å (O–H···O 110 to 165°)", "H7": "1 O at 0.97 Å, facing 1 O at 2.00 Å (O–H···O 171°)", "Eu": "9 O at 2.36 to 2.54 Å", "C1 and C5": "1 H at 1.08 Å, 1 N at 1.35 to 1.36 Å and 1 C at 1.38 Å (N–C–C 120°)", "C2, C3 and C8": "2 O at 1.25 to 1.26 Å (126 to 127° apart) and 1 C at 1.50 to 1.55 Å", "C4": "3 C (1 at 1.38, 1 at 1.39 and 1 at 1.50 Å)", "C6 and C7": "1 H at 1.08 Å and 2 C at 1.38 to 1.39 Å (C–C–C 119 to 120°)", "O1": "1 N at 1.32 Å and 1 Eu at 2.49 Å", "O2, O3, O4, O5, O6 and O9": "1 C at 1.25 to 1.26 Å and 1 Eu at 2.36 to 2.49 Å", "O7 and O8": "2 H at 0.97 to 0.99 Å (105 to 107° apart) and 1 Eu at 2.46 to 2.54 Å"}, "lowest_mixture_of_other_formulas": [{"formula": "NH4HCO3", "space_group": "Pccn", "share_of_atoms": 0.37, "formation_energy_eV_per_atom": -0.965, "structure_is_from": "the Materials Project"}, {"formula": "Eu2(CO3)3", "space_group": "C2", "share_of_atoms": 0.259, "formation_energy_eV_per_atom": -2.217, "structure_is_by_analogy": true}, {"formula": "C", "share_of_atoms": 0.204}, {"formula": "H2O", "space_group": "R-3", "share_of_atoms": 0.167, "formation_energy_eV_per_atom": -1.067, "structure_is_from": "the Materials Project"}], "energy_above_that_mixture_meV_per_atom": 198}, "structure": {"cell": {"a": 6.883, "b": 8.057, "c": 10.181, "alpha": 77.93, "beta": 73.65, "gamma": 92.36}, "sites": [["N", "2i", 0.1096, 0.2322, 0.0442], ["H", "2i", 0.015, 0.4275, 0.9156], ["H", "2i", 0.2087, 0.0327, 0.1624], ["H", "2i", 0.2424, 0.6878, 0.4368], ["H", "2i", 0.2994, 0.6876, 0.7095], ["H", "2i", 0.3241, 0.0484, 0.7198], ["H", "2i", 0.3521, 0.902, 0.9557], ["H", "2i", 0.4136, 0.6447, 0.5668], ["H", "2i", 0.4269, 0.6947, 0.3053], ["Eu", "2i", 0.2293, 0.3599, 0.3179], ["C", "2i", 0.0899, 0.312, 0.9187], ["C", "2i", 0.0961, 0.9577, 0.4704], ["C", "2i", 0.1393, 0.337, 0.6633], ["C", "2i", 0.1651, 0.2468, 0.8011], ["C", "2i", 0.2006, 0.086, 0.0576], ["C", "2i", 0.2629, 0.0988, 0.8121], ["C", "2i", 0.279, 0.0184, 0.9426], ["C", "2i", 0.4657, 0.5902, 0.0015], ["O", "2i", 0.0406, 0.298, 0.1543], ["O", "2i", 0.0352, 0.4611, 0.6607], ["O", "2i", 0.0965, 0.8045, 0.5312], ["O", "2i", 0.2259, 0.2789, 0.5591], ["O", "2i", 0.234, 0.0446, 0.3682], ["O", "2i", 0.3612, 0.6122, 0.1179], ["O", "2i", 0.347, 0.6191, 0.3925], ["O", "2i", 0.4243, 0.6498, 0.6591], ["O", "2i", 0.4782, 0.3004, 0.1128]], "relaxed_in": "r²SCAN+rVV10", "before_relaxation": {"source": "a measured one from the Crystallography Open Database", "space_group": "P-1", "cell": {"a": 6.672, "b": 8.398, "c": 10.312, "alpha": 75.47, "beta": 71.69, "gamma": 88.04}, "sites": [["N", "2i", 0.1058, 0.2334, 0.0451], ["H", "2i", 0.0295, 0.4186, 0.9075], ["H", "2i", 0.2051, 0.0304, 0.1528], ["H", "2i", 0.2604, 0.6316, 0.433], ["H", "2i", 0.3048, 0.7009, 0.737], ["H", "2i", 0.3221, 0.0539, 0.7391], ["H", "2i", 0.3421, 0.9155, 0.9625], ["H", "2i", 0.3824, 0.7269, 0.5925], ["H", "2i", 0.4226, 0.6617, 0.3072], ["Eu", "2i", 0.2263, 0.3463, 0.3183], ["C", "2i", 0.0923, 0.3149, 0.918], ["C", "2i", 0.1037, 0.9577, 0.4702], ["C", "2i", 0.1443, 0.3411, 0.6636], ["C", "2i", 0.1689, 0.2489, 0.8028], ["C", "2i", 0.1969, 0.0865, 0.0625], ["C", "2i", 0.2654, 0.0998, 0.8177], ["C", "2i", 0.2776, 0.0184, 0.95], ["C", "2i", 0.4604, 0.5867, 0.0046], ["O", "2i", 0.0298, 0.2995, 0.1564], ["O", "2i", 0.0554, 0.4751, 0.6566], ["O", "2i", 0.1107, 0.808, 0.5278], ["O", "2i", 0.2133, 0.2729, 0.5634], ["O", "2i", 0.2464, 0.0465, 0.3704], ["O", "2i", 0.3407, 0.5973, 0.1232], ["O", "2i", 0.3581, 0.5871, 0.3801], ["O", "2i", 0.4158, 0.7046, 0.6677], ["O", "2i", 0.4808, 0.2998, 0.1055]]}}, "measured": ["Measured at 100 K: a = 6.672 Å, b = 8.398 Å, c = 10.312 Å, α = 75.47°, β = 71.69° and γ = 88.04° (Yu et al., Dalton transactions, 2015; COD 7033683). The relaxed volume is 0.7% smaller. In the measured cell, the relaxed fractional coordinates put the farthest atom 0.80 Å from its measured place."], "notes_on_the_results": {"notes": ["DFT reaches this structure both by itself and after a learned potential has taken the relaxation's first steps. No distortion of lower symmetry was looked for, except any that an order of spins or orbitals brings, so the crystal may be unstable against one.", "The lowest orders that were compared lie within 1 meV per magnetic atom of each other, so in this method the crystal would order only below about 10 K, if at all, unless other pairs of spins couple more strongly.", "The crystal's relaxation moved far from the starting structure.", "The formation energy is relative to N₂ molecules, H₂ molecules, distorted bcc Eu (antiferromagnetic in r²SCAN+rVV10), graphite and O₂ molecules.", "Its Eu has a moment of about 6 μB, which marks it as trivalent, or nearly so. The real trivalent ion has no moment in its ground state, since its orbital moment, which is left out here, cancels its spin. r²SCAN+rVV10 also puts its one empty majority-spin 4f level at or just above the Fermi level, which closes any real gap or makes it far too narrow.", "The magnetic order is undecided, since the lowest states are too close to rank with confidence.", "The gap depends on the order: in r²SCAN+rVV10 and on the same k-points, another state, with opposed spins and no net moment, has a gap that is 0.07 eV wider.", "The band gap is direct, at Γ. Both edges of the gap belong to the majority spin. The valence bands are as high at the zone-boundary point k = (0.5, −0.5, 0), to within 0.01 eV. The conduction bands are as low at the zone-boundary point k = (0.5, 0, 0.5), to within 0.01 eV. Here k is in the reciprocal axes of the conventional cell."]}, "run_times": {"relaxation_and_ground_state": ["The learned potential PET-OMat, first guess at the structure, which DFT may not use (54 atoms): 31 s on 4 vCPUs (AMD EPYC).", "r²SCAN+rVV10 single point, 28 runs (spin-polarised): from 20 s (54 atoms, 20 k-points) to 1.7 min (54 atoms, 84 k-points) on 16 vCPUs (AMD EPYC), summing to 21 min.", "r²SCAN+rVV10 relaxation, 4 runs (54 atoms, spin-polarised): from 53 s (24 k-points, 9 steps) to 3.1 min (45 k-points, 16 steps) on 16 vCPUs, summing to 7.7 min.", "r²SCAN+rVV10 single point with band energies, 2 runs (54 atoms, 84 k-points, spin-polarised): 67 s (bands at 37 k-points) and 1.9 min (bands at 156 k-points) on 16 vCPUs (AMD EPYC).", "Together these used 8.5 vCPU-hours."]}}